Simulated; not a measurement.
{"formula": "La3SbAsO", "space_group": "P2_1/m", "property": "magnetic moments under pressure", "method": {"name": "r²SCAN+rVV10, from cells of slightly less and more volume with the shape and atoms relaxed, at 0 K", "program": "dft", "known_error": "In our tests of r²SCAN on three strongly magnetic metals, the net moment's fall with pressure was within 12% of the measured one in two of them, but three times too small in YFe₂, and in 29 crystals whose d ln m/d ln V was 1 or more, another meta-GGA found no magnetic order in half, and typically differed by a factor of two in the rest."}, "notes": ["The values leave out spin–orbit coupling."], "caution": "The crystal's structure or ground state is in some doubt; see the notes after the results.", "values": {"log_moment_slope_with_log_volume": null, "hydrostatic_bulk_modulus_GPa": 55.4}, "structure": {"cell": {"a": 9.089, "b": 4.31, "c": 9.318, "beta": 101.15}, "sites": [["La", "2e", 0.078, 0.25, 0.3308], ["La", "2e", 0.3313, 0.25, 0.9826], ["La", "2e", 0.6102, 0.25, 0.3509], ["Sb", "2e", 0.6693, 0.25, 0.7221], ["As", "2e", 0.1549, 0.25, 0.6594], ["O", "2e", 0.5857, 0.25, 0.0903]], "relaxed_in": "r²SCAN+rVV10", "starting_structure": "a calculated one from the Alexandria database"}, "ground_state": {"method": "r²SCAN+rVV10", "program": "dft", "energy_above_hull_meV_per_atom": 47, "magnetic_order": "ferromagnetic", "kind_of_order_is_decided_in_this_method": false}, "notes_on_the_results": {"notes": ["With 2% less and more volume (steps of 0.02 in ln V), and the shape and atoms relaxed, in the same magnetic order, the pressure changes by +1.15 and −1.06 GPa, which is a bulk modulus of 55.4 GPa. Each 1% of volume changes a by 0.36%, b by 0.24% and c by 0.38%, and the angles too.", "The moments are too weak for a slope, at 0.041 μB per atom. From the squeezed cell to the stretched one, the integral of the spin density's size is 0.040, 0.041 and 0.041 μB per atom.", "The remaining notes are on the crystal's structure and ground state.", "The magnetic order is undecided, since no order with opposed spins was tried. DFT often gives a metal weak moments that the real one lacks, so this one's may not be real."]}, "run_times": {"this_property": ["r²SCAN+rVV10 relaxation in a fixed cell, 7 runs (12 atoms, 252 k-points, spin-polarised): from 2.5 min (4 steps) to 4.8 min (5 steps) on 16 vCPUs (Intel Xeon), summing to 27 min."]}}